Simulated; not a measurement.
{"formula": "YPd7Cu5", "space_group": "Imm2", "property": "relaxed structure and formation energy", "method": {"name": "r²SCAN", "program": "dft", "known_error": "On alloys and other crystals with few anions or none in our tests, it missed measured formation enthalpies by 0.05 eV per atom and volumes by 1.5% on average. Its competing phases and elements may have used any of our builds. Put on one zero, their energies agreed within 0.13 meV per atom in nine of ten, but about one magnetic run in fifty ended in another state."}, "notes": ["A learned potential took the relaxation's first steps, and DFT finished it. No distortion of lower symmetry was looked for, except any that an order of spins or orbitals brings, so the crystal may be unstable against one.", "The hull is built from a list of measured and predicted phases of these elements, in the same method. Most of those were relaxed by a learned potential and then loosely by DFT, which in a few left the potential's cell as it was.", "In our tests the cohesive energies of 22 transition metals missed by 0.4 eV per atom on average, and a compound carries its elements' errors in proportion.", "The states at the Fermi level are averaged over about 0.1 eV.", "A label such as Pd1 counts that element's sites, in the structure's order.", "The formation energy is relative to hcp Y (ferromagnetic in r²SCAN, unlike the real metal; the moments lower that metal by about 40 meV per Y atom), fcc Pd (ferromagnetic in r²SCAN, unlike the real metal; the moments lower that metal by about 10 meV per Pd atom) and fcc Cu.", "Our list of phases has no other structure of this formula, so none was compared."], "values": {"formation_energy_eV_per_atom": -0.342, "energy_above_hull_meV_per_atom": 14, "cohesive_energy_eV_per_atom": 4.36, "band_gap_eV": 0.0, "states_at_fermi_level_per_eV_per_atom": 0.27, "unenhanced_sommerfeld_coefficient_mJ_per_K2_per_mol_of_atoms": 0.64, "density_g_per_cm3": 10.1, "volume_Å3_per_atom": 14.56, "magnetic_order": "none", "dimensions_of_bonding": 3, "is_polar": true, "nearest_neighbours_Å": {"Cu–Cu": 2.47, "Pd–Cu": 2.53, "Y–Pd": 2.98}, "neighbours": {"Y": "10 Pd at 2.98 to 3.16 Å and 10 Cu (2 at 3.24, 4 at 3.32 and 4 at 3.34 Å)", "Pd1": "4 Cu at 2.67 Å, 9 Pd at 2.70 to 3.13 Å and 1 Y at 3.04 Å", "Pd2": "6 Cu (4 at 2.60 and 2 at 2.67 Å), 7 Pd (1 at 2.70, 2 at 2.93 and 4 at 3.13 Å) and 1 Y at 3.07 Å", "Pd3": "4 Cu at 2.53 Å, 6 Pd (2 at 2.69, 2 at 2.71 and 2 at 2.78 Å) and 2 Y at 3.16 Å [distorted icosahedron]", "Pd4": "5 Cu (2 at 2.53, 2 at 2.60 and 1 at 2.67 Å), 5 Pd at 2.69 to 2.93 Å and 2 Y at 3.04 Å [distorted icosahedron]", "Pd5": "5 Cu (2 at 2.62, 2 at 2.69 and 1 at 2.71 Å), 8 Pd (4 at 2.71 to 2.78 and 4 at 3.13 Å) and 1 Y at 2.98 Å", "Cu1": "4 Cu at 2.47 Å, 6 Pd (4 at 2.67 and 2 at 2.71 Å) and 2 Y at 3.24 Å [distorted icosahedron]", "Cu2": "3 Cu (2 at 2.47 and 1 at 2.49 Å), 7 Pd at 2.53 to 2.69 Å and 2 Y at 3.32 and 3.34 Å [icosahedron]"}, "lowest_mixture_of_other_formulas": [{"formula": "Pd3Cu4", "space_group": "R-3", "share_of_atoms": 0.538, "formation_energy_eV_per_atom": -0.121, "structure_is_from": "Alexandria"}, {"formula": "YPd3", "space_group": "Pm-3m", "share_of_atoms": 0.308, "formation_energy_eV_per_atom": -0.883, "structure_is_from": "the Materials Project"}, {"formula": "PdCu", "space_group": "Pm-3m", "share_of_atoms": 0.154, "formation_energy_eV_per_atom": -0.124, "structure_is_from": "the Materials Project"}], "energy_above_that_mixture_meV_per_atom": 14}, "structure": {"cell": {"a": 4.96, "b": 8.661, "c": 8.813}, "sites": [["Y", "2a", 0, 0, 0], ["Pd", "2a", 0, 0, 0.3452], ["Pd", "2a", 0, 0, 0.6517], ["Pd", "2b", 0, 0.5, 0.7223], ["Pd", "4d", 0, 0.2967, 0.4915], ["Pd", "4d", 0, 0.3436, 0.9981], ["Cu", "2b", 0, 0.5, 0.2639], ["Cu", "8e", 0.2494, 0.2535, 0.2453]], "relaxed_in": "r²SCAN", "before_relaxation": {"source": "a calculated one from the Alexandria database", "space_group": "Imm2", "cell": {"a": 5.022, "b": 8.759, "c": 8.916}, "sites": [["Y", "2a", 0, 0, 0], ["Pd", "2a", 0, 0, 0.3455], ["Pd", "2a", 0, 0, 0.6508], ["Pd", "2b", 0, 0.5, 0.7213], ["Pd", "4d", 0, 0.2965, 0.4917], ["Pd", "4d", 0, 0.3438, 0.9977], ["Cu", "2b", 0, 0.5, 0.2646], ["Cu", "8e", 0.2494, 0.2536, 0.2452]]}}, "notes_on_the_results": {"notes": ["The relaxed crystal is itself among the listed phases, one from Alexandria.", "No lower state came from starting with parallel spins."]}, "run_times": {"relaxation_and_ground_state": ["The learned potential PET-MAD, first guess at the structure, which DFT may not use (13 atoms): 11 s on 4 vCPUs (AMD EPYC).", "r²SCAN single point, 4 runs (13 atoms): from 17 s (160 k-points, light settings) to 35 s (160 k-points, spin-polarised, light settings) on 4 vCPUs (AMD EPYC), summing to 1.9 min.", "r²SCAN single point (13 atoms, 500 k-points): 19 s on 16 vCPUs (AMD EPYC).", "r²SCAN relaxation (13 atoms, 256 k-points, 5 steps): 19 s on 16 vCPUs (AMD EPYC).", "r²SCAN single point with band energies (13 atoms, 256 k-points, bands at 228 k-points): 33 s on 16 vCPUs (AMD EPYC).", "Together these used 27 vCPU-minutes."]}}